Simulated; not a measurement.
{"formula": "La2IrPt", "space_group": "P-3m1", "property": "relaxed structure and formation energy", "method": {"name": "r²SCAN", "program": "our DFT code", "known_error": "On alloys and other crystals with few anions or none in our tests, it missed measured formation enthalpies by 0.05 eV per atom and volumes by 1.5% on average. Its competing phases and elements may have used one too. Put on one zero, their energies agreed within 0.13 meV per atom in nine of ten, but about one magnetic run in fifty ended in another state."}, "notes": ["A learned potential took the relaxation's first steps, and DFT finished it. No distortion of lower symmetry was looked for, except any that an order of spins or orbitals brings, so the crystal may be unstable against one.", "The values with spin–orbit coupling rest on a further run, with no atom moved. All the others leave it out. In our tests on six compounds, our DFT code and VASP differed by 0.01 eV per atom on average in the coupling's effect on the formation energy.", "The hull is built from a list of measured and predicted phases of these elements, in the same method. Most of those were relaxed by a learned potential and then loosely by DFT, which in a few left the potential's cell as it was.", "In our tests the cohesive energies of 22 transition metals missed by 0.4 eV per atom on average, and a compound carries its elements' errors in proportion.", "The states at the Fermi level are averaged over about 0.1 eV.", "The formation energy is relative to double hcp La, fcc Ir and fcc Pt."], "structure": {"cell": {"a": 4.568, "c": 5.728}, "sites": [["La", "2d", "1/3", "2/3", 0.2397], ["Ir", "1a", 0, 0, 0], ["Pt", "1b", 0, 0, 0.5]], "relaxed_in": "r²SCAN", "before_relaxation": {"source": "a guess, made by putting other elements into another crystal's structure, and relaxing or resizing it with learned potentials", "space_group": "P-3m1", "cell": {"a": 4.515, "c": 5.798}, "sites": [["La", "2d", "1/3", "2/3", 0.2401], ["Ir", "1a", 0, 0, 0], ["Pt", "1b", 0, 0, 0.5]]}}, "values": {"formation_energy_eV_per_atom": -1.045, "energy_above_hull_meV_per_atom": 0, "cohesive_energy_eV_per_atom": 6.21, "band_gap_eV": 0.0, "states_at_fermi_level_per_eV_per_atom": 0.63, "unenhanced_sommerfeld_coefficient_mJ_per_K2_per_mol_of_atoms": 1.49, "density_g_per_cm3": 10.67, "volume_Å3_per_atom": 25.88, "magnetic_order": "none", "formation_energy_with_spin_orbit_eV_per_atom": -1.006, "band_gap_with_spin_orbit_eV": 0.0, "states_at_fermi_level_with_spin_orbit_per_eV_per_atom": 0.73, "dimensions_of_bonding": 3, "is_polar": false, "nearest_neighbours_Å": {"Ir–Pt": 2.86, "La–Ir": 2.97}, "neighbours": {"La": "3 Ir at 2.97 Å, 3 Pt at 3.03 Å and 6 La (3 at 3.81 and 3 at 3.98 Å)", "Ir": "2 Pt at 2.86 Å and 6 La at 2.97 Å", "Pt": "2 Ir at 2.86 Å and 6 La at 3.03 Å"}, "lowest_mixture_of_other_formulas": [{"formula": "LaIr", "space_group": "P6_3/mmc", "share_of_atoms": 0.5, "formation_energy_eV_per_atom": -0.8, "structure_is_from": "Alexandria"}, {"formula": "LaPt", "space_group": "Cmcm", "share_of_atoms": 0.5, "formation_energy_eV_per_atom": -1.273, "structure_is_from": "the Materials Project"}], "energy_above_that_mixture_meV_per_atom": -8}, "notes_on_the_results": {"notes": ["Another structure of this formula, one from OQMD in space group P2_1/m, lies 10 meV per atom above the crystal.", "The relaxed crystal is itself among the listed phases, one built by analogy with a form of IrPtSn₂.", "No lower state came from starting with parallel or opposed spins."]}, "run_times": {"relaxation_and_ground_state": ["The learned potential PET-MAD, first guess at the structure, which DFT may not use (4 atoms): 13 s on 4 vCPUs (AMD EPYC).", "Our DFT code, r²SCAN single point, 8 runs: from 7 s (4 atoms, 384 k-points, light settings) to 17 s (8 atoms, 192 k-points, spin-polarised, light settings) on 4 vCPUs (AMD EPYC), summing to 96 s.", "Our DFT code, r²SCAN single point, 2 runs (8 atoms, 192 k-points, spin-polarised, light settings): 10 to 11 s each on 16 vCPUs (AMD EPYC).", "Our DFT code, r²SCAN relaxation (4 atoms, 448 k-points, 5 steps): 14 s on 4 vCPUs (AMD EPYC).", "Our DFT code, r²SCAN relaxation (4 atoms, 2,304 k-points, 5 steps): 21 s on 16 vCPUs (AMD EPYC).", "Our DFT code, r²SCAN single point with band energies (4 atoms, 525 k-points, bands at 231 k-points): 17 s on 4 vCPUs (AMD EPYC).", "Our DFT code, r²SCAN single point with density of states (4 atoms, 1,690 k-points): 21 s on 4 vCPUs (AMD EPYC).", "Our DFT code, r²SCAN+SOC single point with density of states (4 atoms, 1,690 k-points): 18 s on 16 vCPUs (AMD EPYC).", "Together these used 27 vCPU-minutes."]}}